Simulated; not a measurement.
{"formula": "CdZn3Se4", "space_group": "P-43m", "property": "point defect", "of": {"defect": "Se vacancy"}, "method": {"name": "HSE06 supercell at one k-point, with the atoms held where r²SCAN left them after a search in PBEsol, and corrected for its size", "program": "VASP 6.6.1, with our DFT code for the band gap and the permittivities, and pydefect 0.10.1 for the correction", "known_error": "Seven anion vacancies' levels were 0.5 eV from measured ones on average."}, "notes": ["Only the nearest neighbours are listed, so longer bonds may be left out.", "The remaining notes are on the crystal's structure and ground state.", "The gap in r²SCAN is typically 20 to 30% too narrow, by our tests."], "caution": "The crystal's structure or ground state is in some doubt; see the notes after the results.", "structure": {"cell": {"a": 5.783}, "sites": [["Cd", "1a", 0, 0, 0], ["Zn", "3c", 0, 0.5, 0.5], ["Se", "4e", 0.2615, 0.2615, 0.2615]], "relaxed_in": "r²SCAN", "starting_structure": "a calculated one from the Materials Project"}, "values": {"host_band_gap_eV": 2.1, "stable_charges": [2, 0], "transition_levels": [{"charges": "+2/0", "above_valence_band_eV": 1.34, "below_conduction_band_eV": 0.76}]}, "ground_state": {"method": "r²SCAN", "program": "our DFT code", "energy_above_hull_meV_per_atom": 14, "magnetic_order": "none"}, "notes_on_the_results": {"notes": ["Charges from +2 to −4 were calculated, in a supercell of 48 atoms whose images lie 10.0 Å apart. There, at one mean-value k-point, away from Γ, VASP relaxed 19 defect structures with PBEsol, and then, with r²SCAN, the best at each charge that the defect held. A relaxation stops, often at its first step in the second functional, once it is predicted to gain under 4 meV more in the first or 8 meV in the second, and that gain is counted. One that runs out of steps may have up to 50 meV left. The size correction (after Kumagai and Oba) uses a static permittivity of 9.7.", "VASP then ran HSE06 on five of the defect's structures and on the perfect cell, with the atoms held. Those are the states that were stable in r²SCAN or might become so, and the hybrid hasn't tested any other charge. The valence-band top is the perfect cell's highest level, moved by r²SCAN's step from its k-point to the true top, and the gap of 2.1 eV is HSE06's by our DFT code.", "As the Fermi level rises through the gap, the defect's charge goes from +2 to 0. (+2/0) lies 1.34 eV above the valence-band top and 0.76 eV below the conduction-band bottom. It takes more than one electron at once (negative U), and there the charge +1 lies 0.36 eV higher. No negative state was found to be stable in the gap (though the crossing (0/−1) lies only 0.44 eV inside the conduction band).", "Counting from the valence-band top, the study from r²SCAN's energies, in the same gap, has (+2/0) at 1.21 eV.", "At a charge of +2, its 3 nearest Zn (at first 2.47 Å away) move about 0.6 Å outwards, and its nearest Cd (at first 2.62 Å away) moves about 0.5 Å outwards. At a charge of 0, one Cd atom nearby moves 1.0 Å towards the site, and then has 1 Zn at 2.66 Å and 3 Se at 2.83 to 2.97 Å.", "The remaining notes are on the crystal's structure and ground state.", "Learned potentials relaxed some other structures of this formula and put them higher, and DFT didn't calculate them, so one may still be lower."]}, "run_times": {"this_property": ["Our DFT code, r²SCAN single point (8 atoms, 54 k-points): 6 s on 4 vCPUs (Intel Xeon).", "Our DFT code, HSE06 single point (8 atoms, 54 k-points): 16 s on 16 vCPUs (Intel Xeon).", "Our DFT code, r²SCAN single point with band energies (8 atoms, 5×5×5 k-mesh, bands at 4 k-points): 6 s on 4 vCPUs (Intel Xeon).", "Our DFT code, r²SCAN DFPT Γ-point phonons, permittivity and Born charges with their ground state (8 atoms, 5×5×5 k-mesh, 7×7×7 k-mesh for the density and further k-points of its own for the field's response): 54 s on 16 vCPUs (Intel Xeon).", "pydefect, finite-size charge corrections, 26 runs: 2 to 3 s each on 4 vCPUs, summing to 56 s.", "Its runs, timed or not, include those on the perfect crystal, and the semilocal search for the defect's structures."]}}